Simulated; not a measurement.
{"formula": "CaHf(AsO4)2", "space_group": "C2/m", "property": "phonon spectrum", "method": {"name": "harmonic phonons by finite displacements in r²SCAN", "program": "Our DFT code for the forces and phonopy 4.13 for the interpolation, with our own scripts for the force constants and sums", "known_error": "In our tests of r²SCAN, 11 of 136 crystals with a measured structure had an imaginary mode, and in 7 crystals whose lowest mode was at 20i to 73i cm⁻¹, VASP's lay within 9 cm⁻¹ of it."}, "notes": ["The LO–TO splitting is from Born charges and ε∞ found by perturbation theory in our DFT code with r²SCAN.", "The optical frequencies at Γ are without the shift of the longitudinal modes.", "The zone's boundary is listed only where a wave doubles the cell.", "A negative frequency is an imaginary one.", "Wavevectors q are in the reciprocal axes of the conventional cell.", "The values leave out spin–orbit coupling.", "The remaining notes are on the crystal's structure and ground state.", "The gap in r²SCAN is typically 20 to 30% too narrow, by our tests."], "caution": "Some of these results are doubtful; see the notes after them.", "structure": {"cell": {"a": 8.372, "b": 5.594, "c": 7.188, "beta": 89.81}, "sites": [["Ca", "2a", 0, 0, 0], ["Hf", "2c", 0, 0, 0.5], ["As", "4i", 0.3594, 0, 0.2626], ["O", "4i", 0.2386, 0, 0.4499], ["O", "4i", 0.2726, 0, 0.058], ["O", "8j", 0.0242, 0.2499, 0.7165]], "relaxed_in": "r²SCAN", "starting_structure": "a calculated one, made by putting other elements into a structure from the Materials Project or the Crystallography Open Database and relaxing it with the learned potential PET-OMat"}, "values": {"has_imaginary_modes": true, "most_imaginary_frequency_cm-1": -20, "most_imaginary_at": "q = (1/2, 0, 3/8)", "highest_frequency_cm-1": 966, "optical_frequencies_at_gamma_cm-1": [53, 116, 119, 128, 149, 165, 172, 183, 187, 225, 226, 263, 282, 298, 314, 336, 345, 364, 367, 388, 397, 413, 417, 472, 528, 734, 767, 779, 810, 864, 912, 914, 953], "highest_longitudinal_frequency_at_gamma_cm-1": 963, "frequencies_at_zone_boundary_cm-1": {"q = (1, 0, 0)": [20, 32, 94, 96, 101, 115, 125, 150, 161, 187, 202, 203, 213, 229, 248, 255, 277, 288, 332, 358, 376, 396, 397, 417, 431, 438, 499, 518, 735, 767, 798, 866, 867, 918, 927, 956], "q = (1/2, 1/2, 0)": [31, 58, 79, 111, 116, 141, 153, 156, 164, 182, 188, 212, 225, 240, 270, 272, 287, 289, 334, 334, 364, 375, 393, 406, 432, 464, 486, 506, 764, 776, 793, 861, 876, 918, 928, 946], "q = (0, 0, 1/2)": [32, 52, 58, 69, 112, 115, 123, 138, 157, 188, 201, 205, 222, 235, 258, 260, 319, 319, 340, 353, 370, 371, 385, 397, 414, 417, 528, 531, 735, 766, 781, 809, 897, 912, 952, 961], "q = (1, 0, 1/2)": [40, 53, 83, 98, 112, 119, 131, 150, 166, 190, 200, 201, 207, 233, 233, 244, 269, 302, 344, 362, 365, 391, 405, 420, 424, 429, 503, 520, 735, 766, 798, 861, 871, 923, 928, 947], "q = (1/2, 1/2, 1/2)": [71, 84, 88, 104, 111, 138, 141, 170, 174, 182, 190, 197, 219, 244, 252, 276, 288, 295, 331, 343, 357, 376, 394, 405, 440, 446, 493, 508, 762, 784, 793, 854, 867, 913, 932, 950]}, "dispersion_cm-1": {"(ζ, 0, 0)": {"ζ = 0": [0, 0, 0, 53, 116, 119, 128, 152, 165, 172, 183, 187, 225, 245, 275, 282, 305, 314, 336, 349, 367, 388, 397, 413, 417, 446, 475, 528, 734, 767, 810, 838, 887, 912, 953, 956], "ζ = 1/2*": [36, 45, 61, 72, 107, 127, 132, 139, 148, 182, 184, 211, 222, 239, 249, 267, 276, 315, 335, 349, 375, 390, 397, 416, 426, 444, 482, 527, 735, 767, 801, 853, 878, 910, 939, 965], "ζ = 1": [20, 32, 94, 96, 101, 115, 125, 150, 161, 187, 202, 203, 213, 229, 248, 255, 277, 288, 332, 358, 376, 396, 397, 417, 431, 438, 499, 518, 735, 767, 798, 866, 867, 918, 927, 956]}, "(0, ζ, 0)": {"ζ = 0": [0, 0, 0, 80, 116, 128, 129, 149, 165, 172, 186, 187, 226, 263, 275, 282, 298, 314, 345, 364, 367, 388, 390, 397, 415, 417, 472, 528, 767, 779, 810, 864, 880, 912, 914, 953], "ζ = 1/2*": [70, 70, 94, 115, 122, 122, 148, 150, 174, 185, 186, 220, 222, 229, 271, 277, 278, 291, 337, 338, 365, 373, 373, 414, 433, 464, 489, 503, 768, 775, 797, 858, 880, 915, 927, 941], "ζ = 1": [20, 32, 94, 96, 101, 115, 125, 150, 161, 187, 202, 203, 213, 229, 248, 255, 277, 288, 332, 358, 376, 396, 397, 417, 431, 438, 499, 518, 735, 767, 798, 866, 867, 918, 927, 956]}, "(0, 0, ζ)": {"ζ = 0": [0, 0, 0, 53, 116, 119, 132, 162, 165, 172, 183, 187, 225, 229, 276, 282, 314, 319, 336, 359, 367, 369, 388, 397, 413, 417, 528, 530, 734, 767, 779, 810, 896, 912, 953, 959], "ζ = 1/4*": [34, 37, 44, 48, 117, 117, 125, 150, 159, 176, 196, 201, 225, 226, 267, 273, 317, 319, 338, 356, 369, 370, 386, 397, 413, 417, 528, 530, 734, 766, 780, 810, 896, 912, 952, 960], "ζ = 1/2": [32, 52, 58, 69, 112, 115, 123, 138, 157, 188, 201, 205, 222, 235, 258, 260, 319, 319, 340, 353, 370, 371, 385, 397, 414, 417, 528, 531, 735, 766, 781, 809, 897, 912, 952, 961]}}, "density_of_states": {"bin_width_cm-1": 50, "percent_of_modes": [2, 8, 10, 10, 10, 9, 6, 9, 8, 3, 4, 0, 0, 0, 1, 7, 1, 5, 7, 2], "percent_imaginary": "<0.1"}, "mean_frequency_cm-1": null, "zero_point_energy_meV_per_atom": null, "vibrational_entropy_J_per_K_mol_atoms": null, "isochoric_heat_capacity_J_per_K_mol_atoms": null}, "ground_state": {"method": "r²SCAN", "program": "our DFT code", "energy_above_hull_meV_per_atom": 30, "magnetic_order": "none"}, "notes_on_the_results": {"notes": ["The force constants are from frozen waves at 6 distinct wavevectors, on a superlattice that is at least 10 Å across. One more wave was calculated, where the interpolation was imaginary.", "There are imaginary modes at 1 of the 7 wavevectors that were calculated. The lowest calculated mode is 20i cm⁻¹ at q = (1/2, 0, 3/8). It has 42% of its kinetic energy on O, 35% on Ca, 13% on As and 11% on Hf, and moves the atoms mostly along b. Ca moves furthest. So the crystal would probably distort at 0 K, unless zero-point motion prevents it. Heat can make such a structure stable, which harmonic phonons can't show.", "The sums over the modes don't count as values, since they need every mode to be real. With every imaginary mode taken as a real one of the same size, the sums over the zone give a mean frequency of 391 cm⁻¹, a zero-point energy of 72.8 meV per atom, and at 298 K an entropy of 20.4 and a heat capacity of 18.3 J/(K·mol of atoms). The lowest gap in the spectrum runs from 464 to 472 cm⁻¹.", "The dispersion's lines are in the reciprocal axes of the conventional cell, and run from Γ up to the wave that doubles the primitive cell. A point with * is interpolated, which is least sure for the lowest branches, and can make a real mode imaginary. At ζ = 0 the longitudinal modes have their shift for that direction. Here the interpolation may well make the lowest modes too soft."]}, "run_times": {"this_property": ["Our DFT code, r²SCAN single point, 102 runs: from 10 s (12 atoms, 64 k-points) to 41 s (24 atoms, 32 k-points) on 4 vCPUs (AMD EPYC), summing to 44 min.", "Our DFT code, r²SCAN single point, 11 runs (96 atoms, 10 k-points): 30 to 48 s each on 16 vCPUs (AMD EPYC), summing to 7.5 min.", "Our DFT code, r²SCAN DFPT permittivity and Born charges with their ground state (12 atoms, 48 k-points, further k-points of its own for the field's response): 12 s on 16 vCPUs (AMD EPYC).", "phonopy, phonon spectrum and thermal properties from given force constants (12 atoms): 5 s on 4 vCPUs (AMD EPYC).", "phonopy, phonon density of states from given force constants (12 atoms): 2 s on 4 vCPUs (AMD EPYC).", "phonopy, phonon dispersion from given force constants (12 atoms): 2 s on 4 vCPUs (AMD EPYC).", "Together these used 5.0 vCPU-hours."]}}